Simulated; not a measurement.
{"formula": "AlVO3", "space_group": "Pnma", "property": "magnetic ground state among collinear orders", "method": {"name": "r²SCAN+U (U = 1 eV on V)", "program": "dft", "known_error": "On oxides and halides with a U in our tests, it told rightly whether a magnet has a net moment or is an antiferromagnet in 158 of 184, missed measured ordered moments by 0.3 μB on average, and gave an order to 10 of 11 that really have none. Its competing phases and elements may have used one too. Put on one zero, their energies agreed within 0.13 meV per atom in nine of ten, but about one magnetic run in fifty ended in another state."}, "notes": ["The moments are spins alone, and a site's is that within a sphere whose radius is about 0.4 of its atom's shortest bond.", "In our tests on oxides, the gap in r²SCAN with a U missed measured ones by 0.5 eV on average, and was about as often too wide as too narrow."], "caution": "Some of these results are doubtful; see the notes after them.", "structure": {"cell": {"a": 5.159, "b": 6.901, "c": 4.992}, "sites": [["Al", "4a", 0, 0, 0], ["V", "4c", 0.0578, 0.25, 0.4908], ["O", "4c", 0.4349, 0.25, 0.3864], ["O", "8d", 0.1733, 0.5548, 0.3329]], "relaxed_in": "r²SCAN+U (U = 1 eV on V)", "starting_structure": "a calculated one from the Open Quantum Materials Database"}, "values": {"magnetic_order": "ferromagnetic", "kind_of_order_is_decided_in_this_method": true, "net_moment_μB_per_formula_unit": 2.0, "magnetisation_T": 0.52, "site_moments_μB": {"V": 1.59}, "list_of_orders": [{"order": "parallel spins", "energy_meV_per_magnetic_atom": 0}, {"order": "spins opposed in half of the V–V pairs at 3.50 Å, none at 3.53 Å, none at 3.65 Å and half at 4.70 Å", "energy_meV_per_magnetic_atom": 5.8}, {"order": "spins opposed in half of the V–V pairs at 3.50 Å, none at 3.53 Å, all at 3.65 Å and half at 4.70 Å", "energy_meV_per_magnetic_atom": 7.2}, {"order": "spins opposed in all of the V–V pairs at 3.50 Å, none at 3.53 Å, none at 3.65 Å and all at 4.70 Å", "energy_meV_per_magnetic_atom": 11.5}]}, "ground_state": {"method": "r²SCAN+U", "program": "dft", "energy_above_hull_meV_per_atom": 88}, "notes_on_the_results": {"notes": ["By their coarse meshes of k-points, the list's energies can be several meV off.", "Another structure of this formula, one from the Materials Project in space group R-3, lies 65 meV per atom below the crystal.", "The pairs that O bridges at over 140° are V–O–V at 4.70 Å (147°).", "This is the lowest state found from 13 collinear starts. The list's distances and energies, per V, are from rougher runs with fewer k-points, on the structure relaxed from parallel spins. With the full k-points, and relaxed only where that promised a gain, the best other state lies 5.8 meV per V higher. The gap depends on the magnetic order: on the k-points of the final runs in r²SCAN+U, an order with opposed spins at +5.8 meV per V has a gap about 0.3 eV wider than the given order's. The list leaves out further states, from +13.3 up.", "The electrons with a U may settle in several states, and this is the lowest that a search found in this cell."]}}